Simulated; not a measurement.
{"formula": "ScHfGa6", "space_group": "P4/mmm", "property": "relaxed structure and formation energy", "method": {"name": "r²SCAN", "program": "dft", "known_error": "On alloys and other crystals with few anions or none in our tests, it missed measured formation enthalpies by 0.05 eV per atom and volumes by 1.5% on average. Its competing phases and elements may have used any of our builds. Put on one zero, their energies agreed within 0.13 meV per atom in nine of ten, but about one magnetic run in fifty ended in another state."}, "notes": ["A learned potential took the relaxation's first steps, and DFT finished it. No distortion of lower symmetry was looked for, except any that an order of spins or orbitals brings, so the crystal may be unstable against one.", "The values with spin–orbit coupling rest on a further run, with no atom moved. All the others leave it out.", "The hull is built from a list of measured and predicted phases of these elements, in the same method. Most of those were relaxed by a learned potential and then loosely by DFT, which in a few left the potential's cell as it was.", "In our tests the cohesive energies of 22 transition metals missed by 0.4 eV per atom on average, and a compound carries its elements' errors in proportion.", "The states at the Fermi level are averaged over about 0.1 eV.", "A label such as Ga1 counts that element's sites, in the structure's order.", "The formation energy is relative to hcp Sc (ferromagnetic in r²SCAN, unlike the real metal; the moments lower that metal by about 40 meV per Sc atom), hcp Hf and α-Ga.", "Our list of phases has no other structure of this formula, so none was compared."], "values": {"formation_energy_eV_per_atom": -0.453, "energy_above_hull_meV_per_atom": 10, "cohesive_energy_eV_per_atom": 3.88, "band_gap_eV": 0.0, "states_at_fermi_level_per_eV_per_atom": 0.27, "unenhanced_sommerfeld_coefficient_mJ_per_K2_per_mol_of_atoms": 0.63, "density_g_per_cm3": 7.92, "volume_Å3_per_atom": 16.82, "magnetic_order": "none", "formation_energy_with_spin_orbit_eV_per_atom": -0.451, "band_gap_with_spin_orbit_eV": 0.0, "states_at_fermi_level_with_spin_orbit_per_eV_per_atom": 0.26, "dimensions_of_bonding": 3, "is_polar": false, "nearest_neighbours_Å": {"Ga–Ga": 2.87, "Sc–Ga": 2.87, "Hf–Ga": 2.88}, "neighbours": {"Sc": "12 Ga (8 at 2.87 and 4 at 2.88 Å) [cuboctahedron]", "Hf": "12 Ga at 2.88 Å [cuboctahedron]", "Ga1": "8 Ga at 2.87 Å and 4 Sc at 2.88 Å [cuboctahedron]", "Ga2": "4 Hf at 2.88 Å and 8 Ga at 2.88 Å [cuboctahedron]", "Ga3": "2 Sc at 2.87 Å, 8 Ga (2 at 2.87 and 6 at 2.88 Å) and 2 Hf at 2.88 Å [cuboctahedron]"}, "lowest_mixture_of_other_formulas": [{"formula": "HfGa3", "space_group": "I4/mmm", "share_of_atoms": 0.5, "formation_energy_eV_per_atom": -0.412, "structure_is_from": "the Materials Project"}, {"formula": "ScGa3", "space_group": "Pm-3m", "share_of_atoms": 0.5, "formation_energy_eV_per_atom": -0.513, "structure_is_from": "the Materials Project"}], "energy_above_that_mixture_meV_per_atom": 10}, "structure": {"cell": {"a": 4.066, "c": 8.138}, "sites": [["Sc", "1a", 0, 0, 0], ["Hf", "1b", 0, 0, 0.5], ["Ga", "1c", 0.5, 0.5, 0], ["Ga", "1d", 0.5, 0.5, 0.5], ["Ga", "4i", 0, 0.5, 0.2488]], "relaxed_in": "r²SCAN", "before_relaxation": {"source": "a calculated one from the Alexandria database", "space_group": "P4/mmm", "cell": {"a": 4.097, "c": 8.276}, "sites": [["Sc", "1a", 0, 0, 0], ["Hf", "1b", 0, 0, 0.5], ["Ga", "1c", 0.5, 0.5, 0], ["Ga", "1d", 0.5, 0.5, 0.5], ["Ga", "4i", 0, 0.5, 0.2494]]}}, "notes_on_the_results": {"notes": ["The relaxed crystal is itself among the listed phases, one from Alexandria.", "No moments survive from a start with parallel spins."]}, "run_times": {"relaxation_and_ground_state": ["The learned potential PET-MAD, first guess at the structure, which DFT may not use (8 atoms): 14 s on 4 vCPUs (Intel Xeon).", "r²SCAN single point, 4 runs (8 atoms): from 7 s (216 k-points, light settings) to 16 s (648 k-points) on 4 vCPUs (AMD EPYC), summing to 46 s.", "r²SCAN relaxation (8 atoms, 294 k-points, 5 steps): 14 s on 4 vCPUs (AMD EPYC).", "r²SCAN relaxation (8 atoms, 648 k-points, 4 steps): 5 s on 16 vCPUs (AMD EPYC).", "r²SCAN single point with band energies (8 atoms, 384 k-points, bands at 160 k-points): 19 s on 4 vCPUs (AMD EPYC).", "r²SCAN single point with density of states (8 atoms, 128 k-points, 1,024-point k-mesh for the density of states): 17 s on 4 vCPUs (AMD EPYC).", "r²SCAN+SOC single point with density of states (8 atoms, 128 k-points, 1,024-point k-mesh for the density of states): 17 s on 16 vCPUs (AMD EPYC).", "Together these used 13 vCPU-minutes."]}}